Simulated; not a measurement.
{"formula": "Cs3Ce2US6", "space_group": "C2/m", "property": "relaxed structure and formation energy", "method": {"name": "r²SCAN+rVV10", "program": "dft", "known_error": "On compounds of Pa to Cm in our tests, with or without rVV10, it missed over 50 measured formation enthalpies by 0.07 to 0.08 eV per atom and 147 volumes by 2.2% on average. Its competing phases and elements may have used any of our builds. Put on one zero, their energies agreed within 0.13 meV per atom in nine of ten, but about one magnetic run in fifty ended in another state."}, "notes": ["A learned potential took the relaxation's first steps, and DFT finished it. No distortion of lower symmetry was looked for, except any that an order of spins or orbitals brings, so the crystal may be unstable against one.", "The values with spin–orbit coupling rest on a further run, with no atom moved and the spins started along c. All the others leave it out. With Pa to Cm we haven't tested the coupling's effect on the formation energy against measurement, and it can differ much between functionals and between programs.", "The hull is built from a list of measured and predicted phases of these elements, in the same method. Most of those were relaxed by a learned potential and then loosely by DFT, which in a few left the potential's cell as it was.", "In our tests the cohesive energies of Th to Cm missed by up to 1 eV per atom.", "A label such as Cs1 counts that element's sites, in the structure's order.", "The formation energy is relative to bcc Cs, fcc Ce, α-U and orthorhombic S₈.", "Our list of phases has no other structure of this formula, so none was compared.", "r²SCAN leaves the 4f electron of trivalent Ce at the Fermi level, which can make an insulator a metal. A partly filled 4f shell has several states in r²SCAN, and a calculation can end in one that is up to 0.1 eV per atom above the lowest.", "A partly filled 5f shell has several states in r²SCAN, and a calculation can end in one that is up to 0.1 eV per atom above the lowest, with another gap and another ranking of the magnetic orders.", "The moments on uranium are the spins alone, without the orbital moment, which opposes the spin and is usually as large or larger. The real moments on uranium, and their order, may be quite different, or they may vanish.", "Uranium has no stable isotope, so this crystal is radioactive.", "r²SCAN+rVV10 can choose the wrong magnetic order, or give one to a crystal that really has none.", "The moment on Ce is the spin alone, without the orbital moment, which opposes the spin and is usually larger."], "caution": "Some of these results are doubtful; see the notes after them.", "structure": {"cell": {"a": 7.34, "b": 12.716, "c": 8.393, "beta": 106.95}, "sites": [["Cs", "2a", 0, 0, 0], ["Cs", "4g", 0, 0.332, 0], ["Ce", "4h", 0, 0.1666, 0.5], ["U", "2d", 0, 0.5, 0.5], ["S", "4i", 0.2332, 0, 0.6876], ["S", "8j", 0.227, 0.3353, 0.6869]], "relaxed_in": "r²SCAN+rVV10", "before_relaxation": {"source": "a calculated one from the Alexandria database", "space_group": "C2/m", "cell": {"a": 7.288, "b": 12.622, "c": 8.447, "beta": 106.71}, "sites": [["Cs", "2a", 0, 0, 0], ["Cs", "4g", 0, 0.3314, 0], ["Ce", "4h", 0, 0.1665, 0.5], ["U", "2d", 0, 0.5, 0.5], ["S", "4i", 0.237, 0, 0.6846], ["S", "8j", 0.2235, 0.3377, 0.6837]]}}, "values": {"formation_energy_eV_per_atom": -2.005, "energy_above_hull_meV_per_atom": 2, "cohesive_energy_eV_per_atom": 4.96, "band_gap_eV": 0.12, "gap_is_direct": false, "least_direct_gap_eV": 0.14, "density_g_per_cm3": 4.92, "volume_Å3_per_atom": 31.22, "magnetic_order": "ferromagnetic", "kind_of_order_is_decided_in_this_method": false, "net_moment_μB_per_formula_unit": 5.0, "formation_energy_with_spin_orbit_eV_per_atom": -1.995, "band_gap_with_spin_orbit_eV": 0.1, "dimensions_of_bonding": 3, "is_polar": false, "nearest_neighbours_Å": {"U–S": 2.85, "Ce–S": 2.88, "Cs–S": 3.5}, "neighbours": {"Cs1": "6 S (4 at 3.50 and 2 at 3.52 Å)", "Cs2": "6 S (4 at 3.50 and 2 at 3.52 Å)", "Ce": "6 S at 2.88 Å [CeS₆ octahedron, angles 84 to 95°]", "U": "6 S at 2.85 Å [US₆ octahedron, angles 85 to 95°]", "S1": "1 U at 2.85 Å, 2 Ce at 2.88 Å and 3 Cs (2 at 3.50 and 1 at 3.52 Å)", "S2": "1 U at 2.85 Å, 2 Ce at 2.88 Å and 3 Cs (2 at 3.50 and 1 at 3.52 Å)"}, "lowest_mixture_of_other_formulas": [{"formula": "CsCeS2", "space_group": "P6_3/mmc", "share_of_atoms": 0.667, "formation_energy_eV_per_atom": -2.132, "structure_is_by_analogy": true}, {"formula": "CsUS2", "space_group": "P6_3/mmc", "share_of_atoms": 0.333, "formation_energy_eV_per_atom": -1.758, "structure_is_from": "Alexandria"}], "energy_above_that_mixture_meV_per_atom": 2}, "notes_on_the_results": {"notes": ["Through its 6 S, Ce shares edges with 3 Ce and 3 U. Through its 6 S, U shares edges with 6 Ce. That count leaves out Cs.", "The magnetic order is undecided, since the lowest states are too close to rank with confidence.", "The gap depends on the order: in r²SCAN+rVV10 and on the same k-points, another state, with opposed spins and no net moment, has a gap that is 0.15 eV wider.", "The band gap is indirect, from a point near k = (0.36, 1, −0.37) to the zone-boundary point k = (0, 1, 0). Both edges of the gap belong to the majority spin. The least direct gap within one spin lies at the zone-boundary point k = (0, 1, 0). r²SCAN puts the filled 5f levels of uranium too high and the empty ones too low, so the real gap may be much wider than r²SCAN's. Here k is in the reciprocal axes of the conventional cell.", "Spin–orbit coupling changes the gap by at most a third, and on average narrows the direct gaps by under a third of the least one, so the bands are taken not to be inverted by it."]}, "run_times": {"relaxation_and_ground_state": ["The learned potential PET-OMat, first guess at the structure, which DFT may not use (12 atoms): 8 s on 4 vCPUs (AMD EPYC).", "r²SCAN+rVV10 single point (12 atoms, 30 k-points, spin-polarised): 6.5 min on 4 vCPUs (Intel Xeon).", "r²SCAN+rVV10 single point, 13 runs (spin-polarised): from 28 s (12 atoms, 48 k-points, light settings) to 7.5 min (12 atoms, 144 k-points) on 16 vCPUs (Intel Xeon), summing to 29 min.", "r²SCAN+rVV10 single point (24 atoms, 64 k-points, spin-polarised): 28 min on 32 vCPUs (Intel Xeon).", "r²SCAN+rVV10 relaxation, with its SCF unconverged, 4 runs (spin-polarised): from 96 s (12 atoms, 48 k-points) to 11 min (12 atoms, 144 k-points, 3 steps) on 16 vCPUs (Intel Xeon), summing to 27 min.", "r²SCAN+rVV10 relaxation, 2 runs (12 atoms, spin-polarised): 12 min (48 k-points, 5 steps) and 18 min (100 k-points, 4 steps) on 16 vCPUs (Intel Xeon).", "r²SCAN+rVV10 relaxation, 3 runs (spin-polarised): from 14 min (12 atoms, 144 k-points, 6 steps) to 77 min (24 atoms, 64 k-points, 4 steps) on 32 vCPUs (Intel Xeon), summing to 2.5 h.", "r²SCAN+rVV10 single point (12 atoms, 48 k-points, light settings): 22 s on 4 vCPUs (Intel Xeon).", "r²SCAN+rVV10 single point, 6 runs (spin-polarised): from 52 s (24 atoms, 24 k-points, light settings) to 6.5 min (24 atoms, 72 k-points) on 16 vCPUs (Intel Xeon), summing to 12 min.", "r²SCAN+rVV10 single point with band energies, 3 runs (12 atoms, spin-polarised): from 2.6 min (40 k-points, bands at 15 k-points) to 8.8 min (144 k-points, bands at 111 k-points) on 16 vCPUs (Intel Xeon), summing to 20 min.", "r²SCAN+rVV10+SOC single point with band energies, 2 runs (12 atoms, 40 k-points): 16 min (bands at 15 k-points) and 26 min (with a search for the band edges over many further k-points) on 16 vCPUs (Intel Xeon).", "Together these used 138 vCPU-hours."]}}